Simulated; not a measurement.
{"formula": "Cu2HgSnSeS3", "space_group": "Cm", "property": "lattice thermal conductivity", "of": {"temperature_K": 600}, "method": {"name": "the phonons' Boltzmann equation with three-phonon, four-phonon and isotope scattering but none by electrons, and wave-like tunnelling between branches, on forces from r²SCAN", "program": "The DFT code, phono3py 4.13 and FourPhonon 1.3, with our own scripts for the force constants", "known_error": "In our tests near 300 K, some in PBEsol, crystals that were too anharmonic for this method or had imaginary modes came out at 0.3 to 4 times the measured value."}, "notes": ["Se and S are ordered here on sites with like surroundings, over which a real sample may mix them at random. The conductivity is the ordered model's. Scattering by disorder is left out, so the disordered alloy's may be several times lower, above all where it mixes unlike masses.", "In r²SCAN the crystal has no gap, or one of under 0.1 eV. Heat that electrons carry, which is most of a good metal's, is left out, and so is their scattering of phonons. In our test, InAs, InSb and black phosphorus, whose calculated gaps are under 0.1 eV, came within 13% of their measured conductivities. Cu, TiC and θ-TaN came within 15% of the lattice's part in published calculations that have that scattering, but W was 4 times as high. Al was about 2 to 3.5 times as high as published even without it. TiN, HfN, TaC and NbC, which were checked for their high values, were 4 to 9 times as high as published lattice parts.", "The supercells' electrons are smeared by 0.2 eV, which weakens any anomaly that comes from the Fermi surface.", "Wavevectors q are in the reciprocal axes of the conventional cell.", "The values leave out spin–orbit coupling.", "The remaining notes are on the crystal's structure and ground state.", "r²SCAN puts Cu's and Ag's filled d levels too high, so such a compound's gap is typically 0.6 to 1.1 eV too narrow, and can close."], "caution": "Some of these results are doubtful; see the notes after them.", "values": {"conductivity_W_per_m_K": null}, "structure": {"cell": {"a": 7.993, "b": 7.996, "c": 6.811, "beta": 125.59}, "sites": [["Cu", "4b", 0, 0.2354, 0], ["Hg", "2a", 0.4927, 0, 0.4815], ["Sn", "2a", 0.9855, 0, 0.4834], ["Se", "2a", 0.3779, 0, 0.7762], ["S", "2a", 0.8892, 0, 0.7654], ["S", "4b", 0.351, 0.2607, 0.2053]], "relaxed_in": "r²SCAN", "starting_structure": "a calculated one from the Open Quantum Materials Database"}, "ground_state": {"method": "r²SCAN", "program": "dft", "energy_above_hull_meV_per_atom": 26, "magnetic_order": "none"}, "notes_on_the_results": {"notes": ["The conductivity isn't settled, since in displacements as large as thermal motion's at 600 K the cubic forces are 33.9% of the harmonic ones, and we trust force constants of the lattice at rest only up to 30%. The fitted force constants give no imaginary phonon.", "Its phonons' widths are on average 9.6% of their frequencies, where we trust this perturbation theory only up to 8%. Without four-phonon scattering, whose calculated rates are unsure once they are so high, the mean width would be 5.0%. The solution itself came to 0.84 W/(m K), as a mean over directions. That and the figures below may be far off, and count as no values. In our tests, crystals that were too anharmonic mostly came out at 0.4 to 0.9 times their measured conductivities, but CuI at 4 times. The force constants were fitted to the forces in 178 randomly displaced supercells, without the long-range forces of Born charges, which need a gap.", "By direction, the solution came to 0.90 W/(m K) along a, 0.91 along b and 0.76 along c, and its principal values are 0.70, 0.90 and 0.91. The lowest lies 3° from the normal to a and b.", "The heat capacity is 1.84 MJ/(m³ K). In displacements as large as classical thermal motion's, the cubic forces are 34% of the harmonic ones. The strongest bonds set that figure, which says little of a loosely held atom. Over all the modes, most of which carry little heat, the phonons' widths are on average 9.6% of their frequencies, and would be 5.0% without four-phonon scattering. Four-phonon collisions make 37% of the scattering of those that carry the heat.", "Half of the heat is carried by phonons below 24 cm⁻¹, and nine tenths below 81, in a spectrum that reaches 339 and whose widest gap runs from 170 to 211. Half is carried by free paths of over 33 nm, in modes that hold 0.26% of the heat capacity. Half is carried by phonons that are faster than 1.8 km/s, and half by those that live longer than 14 ps. These medians follow whichever modes still carry the heat, so more scattering can raise them.", "By frequency, in steps of 20 cm⁻¹ from zero, the shares of the heat are 42, 32, 7, 9, 5 and 2%, with 3% above 120. By branch, counted from the lowest at each wavevector, the first 6 carry 32, 29, 13, 3, 4 and 4%, and the other 18 together 15%.", "These are the 8 modes with the largest shares of the heat on this mesh of 1,458 wavevectors, each with its number of equivalent wavevectors, its frequency, speed and lifetime, and their joint share: branch 2 at q = (1/9, 0, 0), ×2, 11 cm⁻¹, 1.8 km/s, 130 ps, 3.9%; branch 1 at q = (1/9, 1/9, 0), ×4, 13 cm⁻¹, 2.1 km/s, 61 ps, 3.8%; branch 1 at q = (1/9, 1/9, −1/9), ×4, 13 cm⁻¹, 2.1 km/s, 52 ps, 3.3%; branch 1 at q = (0, 1/9, 0), ×2, 7 cm⁻¹, 1.5 km/s, 180 ps, 2.9%; branch 2 at q = (0, 1/9, 0), ×2, 11 cm⁻¹, 2.3 km/s, 76 ps, 2.8%; branch 2 at q = (1/9, 1/9, 0), ×4, 17 cm⁻¹, 2.1 km/s, 38 ps, 2.5%; branch 2 at q = (1/9, 1/9, −1/9), ×4, 17 cm⁻¹, 2.1 km/s, 37 ps, 2.4%; branch 3 at q = (0, 0, 1/9), ×2, 25 cm⁻¹, 3.5 km/s, 22 ps, 2.4%. The modes nearest Γ also stand for the longer waves that the mesh misses, so their shares, and those of the lowest frequencies, depend on the mesh. The four-phonon rates are sampled at random, so the lifetime and share of a mode that is scattered mostly that way can be far off.", "It would be 62% higher without four-phonon scattering, the same with one isotope of each element, and the same by relaxation times, which treat every collision as resisting the flow. Tunnelling between modes gives 17% of it, or 0.14 W/(m K), which is left out of the shares of the heat above. Our own correction for the longest sound waves, which phono3py's mesh samples poorly, gives 14% of the conductivity. In grains of 100 nm, whose walls scatter every phonon, it is 0.62 W/(m K), or 74% as much. Of the heat in those grains, tunnelling aside, half is carried below 29 cm⁻¹ and nine tenths below 92, and the lowest three branches carry 63%. With the bulk crystal's tunnelling, the conductivity within such a grain is 0.67 W/(m K) along a, 0.68 along b and 0.57 along c. Tunnelling isn't calculated again for the mean values without four-phonon scattering, with one isotope of each element and in grains, but is held at 0.14 W/(m K).", "By the fitted force constants, the lowest optical mode at Γ is 41 cm⁻¹, moving the atoms mostly along b, with 51% of its kinetic energy on Hg, 29% on Cu and 14% on Se; and the lowest mode of the waves that double the cell, at q = (0, 0, 1/2), is 30 cm⁻¹, moving the atoms mostly along b, with 73% of its kinetic energy on Hg and 10% on Cu. Under 40 cm⁻¹ the fit can be off by tens of cm⁻¹, and can hide a weak instability.", "At 600 K its phonons are strongly damped. Heat then also shifts their frequencies, which is left out, and can change the value by a third or more.", "A separate calculation of its harmonic spectrum, by frozen waves, found no imaginary mode at its own wavevectors."]}, "run_times": {"this_property": ["Drawing of randomly displaced supercells: 1 s on 4 vCPUs (Intel Xeon).", "r²SCAN single point, 182 runs: from 11 s (24 atoms, 36 k-points) to 2.4 min (40 atoms, 20 k-points) on 16 vCPUs (AMD EPYC), summing to 85 min.", "phono3py and FourPhonon, phonon Boltzmann transport with three-phonon scattering and randomly sampled four-phonon processes, after a fit of force constants to given forces (8 atoms, 1,458 three-phonon q-points): 4.9 min on 16 vCPUs (Intel Xeon).", "Together these used 24 vCPU-hours."]}}